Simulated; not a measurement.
{"formula": "Ca2BiInO6", "space_group": "P2_1/c", "property": "lattice thermal conductivity", "of": {"temperature_K": 600}, "method": {"name": "the phonons' Boltzmann equation with three-phonon, four-phonon and isotope scattering, and wave-like tunnelling between branches, on forces from r²SCAN", "program": "The DFT code, phono3py 4.13 and FourPhonon 1.3, with our own scripts for the force constants", "known_error": "In our tests near 300 K, some in PBEsol, crystals that were too anharmonic for this method or had imaginary modes came out at 0.3 to 4 times the measured value."}, "notes": ["The crystal is taken as perfectly ordered, and any mixing of its elements on one kind of site, as in a solid solution, would usually lower the conductivity, and greatly if their masses differ widely.", "An element's sites are numbered in the order in which the structure lists them.", "Wavevectors q are in the reciprocal axes of the conventional cell.", "The vibrations are calculated without spin–orbit coupling, which can shift them with such heavy atoms.", "The remaining notes are on the crystal's structure and ground state.", "The gap of an oxide of Zn, Cd, In or tetravalent Sn in r²SCAN is often half the real one."], "caution": "Some of these results are doubtful; see the notes after them.", "values": {"conductivity_W_per_m_K": null}, "structure": {"cell": {"a": 5.609, "b": 5.832, "c": 9.799, "beta": 124.58}, "sites": [["Ca", "4e", 0.2692, 0.0585, 0.752], ["Bi", "2a", 0, 0, 0], ["In", "2d", 0.5, 0, 0.5], ["O", "4e", 0.1275, 0.0522, 0.246], ["O", "4e", 0.2544, 0.7022, 0.0651], ["O", "4e", 0.3628, 0.1935, 0.0591]], "relaxed_in": "r²SCAN", "starting_structure": "a calculated one from the Alexandria database"}, "ground_state": {"method": "r²SCAN", "program": "dft", "energy_above_hull_meV_per_atom": 0, "magnetic_order": "none"}, "notes_on_the_results": {"notes": ["The conductivity isn't settled, since at 600 K the calculated widths of its phonons are on average 11.0% of their frequencies, and we trust this perturbation theory only up to 8%. Without four-phonon scattering, whose calculated rates are unsure once they are so high, the mean width would be 6.2%. The fitted force constants give no imaginary phonon.", "The solution itself came to 1.62 W/(m K), as a mean over directions. That and the figures below may be far off, and count as no values. In our tests, crystals that were too anharmonic mostly came out at 0.4 to 0.9 times their measured conductivities, but CuI at 4 times. The force constants were fitted to the forces in 70 randomly displaced supercells, with Born charges found by perturbation theory with r²SCAN.", "By direction, the solution came to 1.47 W/(m K) along a, 1.61 along b and 1.71 along c, and its principal values are 1.47, 1.61 and 1.79. The lowest lies 6° from a.", "The heat capacity is 2.97 MJ/(m³ K). In displacements as large as classical thermal motion's, the cubic forces are 25% of the harmonic ones. The strongest bonds set that figure, which says little of a loosely held atom. Over all the modes, most of which carry little heat, the phonons' widths are on average 11.0% of their frequencies, and would be 6.2% without four-phonon scattering. Four-phonon collisions make 29% of the scattering of those that carry the heat.", "Half of the heat is carried by phonons below 52 cm⁻¹, and nine tenths below 355, in a spectrum that reaches 654. Half is carried by free paths of over 9.4 nm, in modes that hold 0.38% of the heat capacity. Half is carried by phonons that are faster than 2.9 km/s, and half by those that live longer than 3.0 ps. These medians follow whichever modes still carry the heat, so more scattering can raise them.", "By frequency, in steps of 50 cm⁻¹ from zero, the shares of the heat are 43, 31, 5, 3, 4, 3, 1, 2, 1 and 2%, with 5% above 500. By branch, counted from the lowest at each wavevector, the first 6 carry 23, 24, 24, 2, 1 and 1%, and the other 54 together 26%.", "These are the 8 modes with the largest shares of the heat on this mesh of 315 wavevectors, each with its number of equivalent wavevectors, its frequency, speed and lifetime, and their joint share: branch 3 at q = (0, 1/7, 0), ×2, 52 cm⁻¹, 6.2 km/s, 8.4 ps, 7.0%; branch 3 at q = (0, 0, 1/5), ×2, 48 cm⁻¹, 5.6 km/s, 8.0 ps, 4.9%; branch 1 at q = (1/9, 0, −1/5), ×2, 23 cm⁻¹, 3.1 km/s, 17 ps, 3.0%; branch 3 at q = (0, 1/7, 1/5), ×4, 70 cm⁻¹, 5.4 km/s, 3.0 ps, 3.0%; branch 3 at q = (1/9, 0, −1/5), ×2, 43 cm⁻¹, 5.5 km/s, 5.2 ps, 2.8%; branch 1 at q = (0, 0, 1/5), ×2, 25 cm⁻¹, 3.0 km/s, 15 ps, 2.6%; branch 2 at q = (1/9, 1/7, −1/5), ×4, 36 cm⁻¹, 3.1 km/s, 7.3 ps, 2.4%; branch 2 at q = (0, 1/7, 1/5), ×4, 39 cm⁻¹, 3.1 km/s, 7.2 ps, 2.3%. The modes nearest Γ also stand for the longer waves that the mesh misses, so their shares, and those of the lowest frequencies, depend on the mesh. The four-phonon rates are sampled at random, so the lifetime and share of a mode that is scattered mostly that way can be far off.", "It would be 31% higher without four-phonon scattering, the same with one isotope of each element, and the same by relaxation times, which treat every collision as resisting the flow. Tunnelling between modes gives 43% of it, or 0.70 W/(m K), which is left out of the shares of the heat above. Our own correction for the longest sound waves, which phono3py's mesh samples poorly, gives 11% of the conductivity. In grains of 100 nm, whose walls scatter every phonon, it is 1.48 W/(m K), or 91% as much. That includes 0.70 W/(m K) of tunnelling, which was calculated again with the walls' scattering added to the modes' widths. Of the heat in those grains, tunnelling aside, half is carried below 59 cm⁻¹ and nine tenths below 396, and the lowest three branches carry 65%. With tunnelling, the conductivity within such a grain is 1.38 W/(m K) along a, 1.45 along b and 1.55 along c. Tunnelling isn't calculated again for the mean values without four-phonon scattering and with one isotope of each element, but is held at 0.70 W/(m K).", "By the fitted force constants, the lowest optical mode at Γ is 70 cm⁻¹, with 45% of its kinetic energy on Bi, 34% on O (19% on O3 and 13% on O2) and 11% on Ca; and the lowest mode of the waves that double the cell, at q = (0, 0, 1/2), is 58 cm⁻¹, moving the atoms mostly along a, with 47% of its kinetic energy on Bi, 21% on In, 21% on O and 12% on Ca. A mode can be low because its atoms are heavy, so these shares needn't show which atom is held most loosely.", "At 600 K its phonons are strongly damped. Heat then also shifts their frequencies, which is left out, and can change the value by a third or more.", "A separate calculation of its harmonic spectrum, by frozen waves, found no imaginary mode at its own wavevectors."]}, "run_times": {"this_property": ["Drawing of randomly displaced supercells: 2 s on 4 vCPUs (AMD EPYC).", "r²SCAN single point, 74 runs: from 10 s (60 atoms, 2×2×2 k-mesh) to 62 s (100 atoms, 12 k-points) on 16 vCPUs (AMD EPYC), summing to 22 min.", "r²SCAN DFPT permittivity and Born charges with their ground state (20 atoms, 60 k-points, further k-points of its own for the field's response): 62 s on 16 vCPUs (AMD EPYC).", "phono3py and FourPhonon, phonon Boltzmann transport with three-phonon scattering and randomly sampled four-phonon processes, after a fit of force constants to given forces (20 atoms, 315 three-phonon q-points): 6.6 min on 16 vCPUs (AMD EPYC).", "Together these used 7.9 vCPU-hours."]}}